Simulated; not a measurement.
{"formula": "ZrPdGe", "space_group": "Pnma", "property": "orbital make-up of the electronic states", "method": {"name": "r²SCAN, with Löwdin's projections of the states", "program": "our DFT code", "known_error": "In our tests on 61 crystals, our DFT code and VASP agreed within 0.05 eV on a centre and 1 point on a share nine times in ten, but another choice of orbitals often changes a share by 10 to 60% of itself, and typically moves a centre by 0.1 eV, or by 0.3 for an early metal's d and 0.7 for a metal's p."}, "notes": ["Our DFT code projects the states on free atoms' orbitals, made orthogonal by Löwdin's method, and our own script averages over energy, so counts and shares are approximate.", "A shell's centre is the mean energy of the middle 80% of its filled states, over all its element's atoms, and its marks are the means around their 10% and 90% points. Its count includes its share of the bonds, so a formally empty shell has one too.", "Energies are from the Fermi level, and states are counted down to −12 eV, or −17 for Zr 4d, Ge 4s and Ge 4p. A shell may have gaps between its marks, so its centre is a mean and needn't be a level. Weight in a distant band can pull a mark far out, and the centre too.", "Densities of states are of both spins, and are converged to about 5%, except beside narrow peaks and in dips. Those at the Fermi level are averaged over about 0.1 eV, so beside a steep edge they take in its tail.", "The rest of the states lies in shells that aren't named, such as most elements' outer s, or in no orbital, as between the atoms. Most metals' empty p shells aren't projected on, so their neighbours' counts and shares take in part of that weight."], "values": {"filled_shells": {"Zr 4d": {"electrons_per_atom": 3.0, "centre_eV": -2.36, "lower_mark_eV": -6.5, "upper_mark_eV": -0.5}, "Pd 4d": {"electrons_per_atom": 9.2, "centre_eV": -3.78, "lower_mark_eV": -5.3, "upper_mark_eV": -1.9}, "Ge 4s": {"electrons_per_atom": 1.3, "centre_eV": -9.38, "lower_mark_eV": -10.3, "upper_mark_eV": -4.9}, "Ge 4p": {"electrons_per_atom": 3.1, "centre_eV": -3.31, "lower_mark_eV": -5.6, "upper_mark_eV": -0.9}}, "states_at_the_fermi_level_per_eV_per_atom": 0.062, "mean_states_per_eV_per_atom_in_ranges_from_the_fermi_level": {"−1.5 to 0 eV": 0.59, "−0.3 to 0 eV": 0.18, "0 to 0.3 eV": 0.14, "0 to 1.5 eV": 0.46}, "shares_at_the_fermi_level_percent": {"Zr 4d": 66, "Pd 4d": 17, "Ge 4p": 12, "the rest": 5}, "states_at_the_fermi_level_per_eV_per_atom_of_its_element": {"Zr 4d": 0.12, "Pd 4d": 0.031, "Ge 4s": 0.001, "Ge 4p": 0.022}}, "structure": {"cell": {"a": 6.707, "b": 3.963, "c": 7.736}, "sites": [["Zr", "4c", 0.0299, 0.25, 0.1849], ["Pd", "4c", 0.1412, 0.25, 0.5614], ["Ge", "4c", 0.2521, 0.25, 0.8773]], "relaxed_in": "r²SCAN", "starting_structure": "a calculated one from the Materials Project"}, "ground_state": {"method": "r²SCAN", "program": "our DFT code", "energy_above_hull_meV_per_atom": 0, "magnetic_order": "none"}, "notes_on_the_results": {"notes": ["Within 1.5 eV of the Fermi level the density of states, per eV and atom and averaged over about 0.1 eV, is highest (0.91) at −0.70 eV. Within 1.5 eV of the Fermi level it is lowest (0.058) at +0.05 eV."]}, "run_times": {"this_property": ["Our DFT code, r²SCAN single point with density of states (12 atoms, 270 k-points, 1,530-point k-mesh for the density of states): 38 s on 16 vCPUs (AMD EPYC)."]}}